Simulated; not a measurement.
{"formula": "FeRh4CuIn2", "space_group": "P4/mmm", "property": "plasma frequency and Fermi velocity", "method": {"name": "r²SCAN", "program": "The DFT code and BoltzTraP2 26.3.1", "known_error": "In our tests on 28 metals, its plasma frequencies missed the measured ones by 13% in the median and were mostly too high, most of all in the magnets Fe and FeSn, at 1.7 and 2.6 times the measured."}, "notes": ["BoltzTraP2 interpolated the bands from 168 irreducible k-points. The sums over the Fermi surface are at 300 K, without spin–orbit coupling. The plasma frequency is Drude's, unscreened. All electrons are taken to have one mean free path λ, which isn't calculated. Correlations that make electrons heavier are left out.", "These are the figures of the magnetic order that is given, and can change much with that order.", "The remaining notes are on the crystal's structure and ground state.", "r²SCAN puts the magnetic metals Cr, Fe and Co too low in energy beside many of their compounds, so one that has been made can seem unstable, most of all where that element is among its competing phases.", "r²SCAN can give a metal moments that are too large, or that the real one lacks, and can choose the wrong order."], "structure": {"cell": {"a": 4.365, "c": 6.199}, "sites": [["Fe", "1a", 0, 0, 0], ["Rh", "4i", 0, 0.5, 0.2475], ["Cu", "1d", 0.5, 0.5, 0.5], ["In", "1b", 0, 0, 0.5], ["In", "1c", 0.5, 0.5, 0]], "relaxed_in": "r²SCAN", "starting_structure": "a calculated one from the Open Quantum Materials Database"}, "values": {"plasma_frequency_eV": 4.44, "rms_fermi_velocity_1e5_m_per_s": 6.03, "resistivity_times_mean_free_path_1e-16_ohm_m2": 17.3, "lowest_plasma_frequency_eV": 4.4, "highest_plasma_frequency_eV": 4.46, "resistivity_times_mean_free_path_along_best_axis_1e-16_ohm_m2": 17.1, "resistivity_times_mean_free_path_along_worst_axis_1e-16_ohm_m2": 17.4, "spin_polarisation_of_current_percent": 47}, "ground_state": {"method": "r²SCAN", "program": "dft", "energy_above_hull_meV_per_atom": 24, "magnetic_order": "ferromagnetic"}, "notes_on_the_results": {"notes": ["The plasma frequency is 4.46 eV in the ab plane and 4.40 along c, with a root mean square of 4.44.", "The resistivity times λ is 17.4 × 10⁻¹⁶ Ω m² in the ab plane and 17.1 along c, with a harmonic mean of 17.3.", "The mean plasma frequency is 3.80 eV for the majority spin and 2.29 eV for the minority spin, which add in squares. In these sums the two spins have 0.09 and 0.22 states per eV and atom, with root-mean-square velocities of 9.52 and 3.70 × 10⁵ m/s. With one relaxation time, the current's spin polarisation is 47%, in favour of the majority spin."]}, "run_times": {"this_property": ["r²SCAN single point with band energies, 3 runs (8 atoms, 720 k-points, spin-polarised): from 16 s (bands at 75 k-points) to 23 s (bands at 320 k-points) on 16 vCPUs (AMD EPYC), summing to 56 s.", "BoltzTraP2, band interpolation and Boltzmann transport, 2 runs (8 atoms): 27 s (15 bands, 75 irreducible k-points) and 32 s (14 bands, 168 irreducible k-points) on 4 vCPUs (AMD EPYC).", "Together these used 19 vCPU-minutes."]}}